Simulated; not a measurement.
{"formula": "BaScBS4", "space_group": "P2_1/m", "property": "spin–orbit splittings at the band edges", "method": {"name": "r²SCAN with spin–orbit coupling", "program": "dft", "known_error": "In our tests on 11 semiconductors with no atom heavier than tellurium, r²SCAN's split-off energies were typically 5% under the measured ones (in Carrier and Wei, arXiv:cond-mat/0403409), while its gaps are usually too narrow, and its spin splittings have had only one test against measurement (Sakano et al., arXiv:1205.3005)."}, "notes": ["The bands, and so the gap, were made self-consistent with spin–orbit coupling, with no atom moved.", "The crystal has an inversion, which with time reversal keeps every level twofold, so no band's spins are split.", "Coordinates of k are in the reciprocal axes of the conventional cell.", "The remaining notes are on the crystal's structure and ground state.", "The gap in r²SCAN is typically 20 to 30% too narrow, by our tests."], "structure": {"cell": {"a": 5.956, "b": 6.379, "c": 8.199, "beta": 108.58}, "sites": [["Ba", "2e", 0.231, 0.25, 0.4304], ["Sc", "2e", 0.2708, 0.25, 0.9481], ["B", "2e", 0.7139, 0.25, 0.8279], ["S", "2e", 0.8978, 0.25, 0.6677], ["S", "2e", 0.9214, 0.25, 0.0593], ["S", "4f", 0.4953, 0.5096, 0.2091]], "relaxed_in": "r²SCAN", "starting_structure": "a calculated one from the Alexandria database"}, "values": {"r²SCAN_gap_without_the_coupling_eV": 1.75, "r²SCAN_gap_with_the_coupling_eV": 1.75, "valence_top_at": "Γ", "conduction_bottom_at": "near k = (0.37, 0, −0.08)", "valence_spin_splitting_meV": 0, "valence_spin_splitting_coefficient_α_eV_Å": 0, "conduction_spin_splitting_meV": 0, "conduction_spin_splitting_coefficient_α_eV_Å": 0}, "ground_state": {"method": "r²SCAN", "program": "dft", "energy_above_hull_meV_per_atom": 73, "magnetic_order": "none"}, "notes_on_the_results": {"notes": ["Without the coupling, neither edge is a threefold level that lies clear of the other bands, so no split-off energy is given."]}, "run_times": {"this_property": ["r²SCAN+SOC single point with band energies (14 atoms, 30 k-points, with a search for the band edges over many further k-points): 17 s on 16 vCPUs (AMD EPYC)."]}}